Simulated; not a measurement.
{"formula": "CaGe2O5", "space_group": "C2/c", "property": "spin–orbit splittings at the band edges", "method": {"name": "r²SCAN with spin–orbit coupling", "program": "dft", "known_error": "In our tests on 11 semiconductors with no atom heavier than tellurium, r²SCAN's split-off energies were typically 5% under the measured ones (in Carrier and Wei, arXiv:cond-mat/0403409), while its gaps are usually too narrow, and its spin splittings have had only one test against measurement (Sakano et al., arXiv:1205.3005)."}, "notes": ["The bands, and so the gap, were made self-consistent with spin–orbit coupling, with no atom moved.", "The crystal has an inversion, which with time reversal keeps every level twofold, so no band's spins are split.", "Coordinates of k are in the reciprocal axes of the conventional cell.", "The remaining notes are on the crystal's structure and ground state.", "A measured crystal that otherwise matches it is reported with a distortion to a lower symmetry, which the calculated one lacks.", "The gap in r²SCAN is typically 20 to 30% too narrow, by our tests."], "structure": {"cell": {"a": 6.559, "b": 8.786, "c": 6.887, "beta": 113.22}, "sites": [["Ca", "4e", 0, 0.3291, 0.25], ["Ge", "4a", 0, 0, 0], ["Ge", "4e", 0, 0.685, 0.25], ["O", "4e", 0, 0.0689, 0.25], ["O", "8f", 0.1055, 0.2019, 0.6017], ["O", "8f", 0.1934, 0.44, 0.9266]], "relaxed_in": "r²SCAN", "starting_structure": "a calculated one from the Materials Project"}, "values": {"r²SCAN_gap_without_the_coupling_eV": 3.47, "r²SCAN_gap_with_the_coupling_eV": 3.47, "valence_top_at": "near k = (0.3, 0.01, −0.2)", "conduction_bottom_at": "Γ", "valence_spin_splitting_meV": 0, "valence_spin_splitting_coefficient_α_eV_Å": 0, "conduction_spin_splitting_meV": 0, "conduction_spin_splitting_coefficient_α_eV_Å": 0}, "ground_state": {"method": "r²SCAN", "program": "dft", "energy_above_hull_meV_per_atom": 0, "magnetic_order": "none"}, "notes_on_the_results": {"notes": ["Without the coupling, neither edge is a threefold level that lies clear of the other bands, so no split-off energy is given."]}, "run_times": {"this_property": ["r²SCAN+SOC single point with band energies (16 atoms, 48 k-points, with a search for the band edges): 3.6 min on 16 vCPUs (Intel Xeon)."]}}